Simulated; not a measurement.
{"formula": "KGdW2O8", "space_group": "C2/c", "property": "effective masses", "method": {"name": "r²SCAN without spin–orbit coupling or phonons, as the bare bands' conductivity masses, averaged over each edge's carriers at 300 K", "program": "The DFT code and BoltzTraP2 26.3.1"}, "notes": ["A carrier's mass is the harmonic mean over directions.", "The distance to the next band is the least at one k-point, among the states within 0.1 eV of the edge.", "A density-of-states mass is that of one band with both spins which would hold as many carriers.", "Spin–orbit coupling on its heavy atoms can change the masses markedly.", "The moments are held in their order, which a real crystal may have lost at 300 K. Another order, even of nearly the same energy, can halve or double a heavy mass.", "Coordinates of k are in the reciprocal axes of the conventional cell.", "The remaining notes are on the crystal's structure and ground state.", "A real form can lie above another if it is made at high pressure or temperature. DFT can also misrank two forms, as r²SCAN puts rutile above anatase, and hcp Co above bcc.", "In a wide-gap oxide of Ti, V, Nb, Ta, Mo or W, the gap in r²SCAN is typically 0 to 15% below the measured edge of absorption, by our tests.", "r²SCAN can choose the wrong magnetic order, or give one to a crystal that really has none."], "caution": "Some of these results are doubtful; see the notes after them.", "structure": {"cell": {"a": 8.372, "b": 10.141, "c": 7.587, "beta": 90.9}, "sites": [["K", "4e", 0, 0.1828, 0.25], ["Gd", "4e", 0, 0.7528, 0.25], ["W", "8f", 0.1929, 0.5004, 0.4828], ["O", "8f", -0.0043, 0.3801, 0.0195], ["O", "8f", 0.1764, 0.1238, 0.9266], ["O", "8f", 0.1728, 0.1299, 0.5662], ["O", "8f", 0.1825, 0.4351, 0.7522]], "relaxed_in": "r²SCAN", "starting_structure": "a calculated one from the Materials Project"}, "values": {"electron_mass_mₑ": 3.1, "electron_masses_by_direction_mₑ": {"at 4° from the normal to the ab plane": 1.3, "at 4° from a": 6.2, "along b": 24}, "electron_density_of_states_mass_mₑ": 8.0, "effective_density_of_conduction_states_at_300_K_per_cm3": 5.7e+20, "conduction_bottom_at": "near k = (0.33, 0.42, −0.22)", "distance_to_the_next_conduction_band_of_its_spin_eV": 0.18, "distance_to_the_conduction_bottom_of_the_other_spin_eV": 0.0, "hole_mass_mₑ": 4.0, "hole_masses_by_direction_mₑ": {"along b": 3.1, "at 2° from the normal to the bc plane": 3.5, "at 2° from c": 6.9}, "hole_density_of_states_mass_mₑ": 5.9, "effective_density_of_valence_states_at_300_K_per_cm3": 3.6e+20, "valence_top_at": "Γ", "distance_to_the_next_valence_band_of_its_spin_eV": 0.03, "distance_to_the_valence_top_of_the_other_spin_eV": 0.01}, "ground_state": {"method": "r²SCAN", "program": "dft", "energy_above_hull_meV_per_atom": 6, "magnetic_order": "ferromagnetic", "kind_of_order_is_decided_in_this_method": false}, "notes_on_the_results": {"notes": ["The remaining notes are on the crystal's structure and ground state.", "The crystal lies 6 meV per atom above another structure of this formula, one built by analogy with a form of KSmW₂O₈, in space group C2/m.", "The magnetic order is undecided, since the lowest states are too close to rank with confidence."], "on_the_method": {"known_error": "We have no test on magnets or on bands as narrow as its electrons' and holes', whose masses depend strongly on the functional, and whose real carriers often hop as small polarons."}}, "run_times": {"this_property": ["r²SCAN single point with band energies, 6 runs (24 atoms, 128 k-points, spin-polarised): from 24 s (bands at 2 k-points) to 70 s (bands at 320 k-points) on 16 vCPUs (AMD EPYC), summing to 5.0 min.", "BoltzTraP2, band interpolation and Boltzmann transport (24 atoms, 20 bands, 559 irreducible k-points): 11 s on 4 vCPUs (AMD EPYC).", "Together these used 81 vCPU-minutes."]}}